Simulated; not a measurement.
{"formula": "Ba2Ag12Sb7", "space_group": "P-3", "property": "plasma frequency and Fermi velocity", "method": {"name": "r²SCAN", "program": "The DFT code and BoltzTraP2 26.3.1", "known_error": "In our tests on 28 metals, its plasma frequencies missed the measured ones by 13% in the median and were mostly too high, most of all in the magnets Fe and FeSn, at 1.7 and 2.6 times the measured."}, "notes": ["BoltzTraP2 interpolated the bands from 552 irreducible k-points. The sums over the Fermi surface are at 300 K, without spin–orbit coupling. The plasma frequency is Drude's, unscreened. All electrons are taken to have one mean free path λ, which isn't calculated. Correlations that make electrons heavier are left out."], "values": {"plasma_frequency_eV": 2.48, "rms_fermi_velocity_1e5_m_per_s": 4.0, "resistivity_times_mean_free_path_1e-16_ohm_m2": 35.0, "lowest_plasma_frequency_eV": 2.45, "highest_plasma_frequency_eV": 2.54, "resistivity_times_mean_free_path_along_best_axis_1e-16_ohm_m2": 31.5, "resistivity_times_mean_free_path_along_worst_axis_1e-16_ohm_m2": 37.0}, "structure": {"cell": {"a": 10.971, "c": 4.812}, "sites": [["Ba", "2d", "1/3", "2/3", 0.2638], ["Ag", "6g", 0.0541, 0.4259, 0.6948], ["Ag", "6g", 0.1221, 0.2514, 0.3269], ["Sb", "1a", 0, 0, 0], ["Sb", "6g", 0.1051, 0.7007, 0.7991]], "relaxed_in": "r²SCAN", "starting_structure": "a calculated one from the Alexandria database"}, "ground_state": {"method": "r²SCAN", "program": "dft", "energy_above_hull_meV_per_atom": 60, "magnetic_order": "none"}, "notes_on_the_results": {"notes": ["The plasma frequency is 2.45 eV in the ab plane and 2.54 along c, with a root mean square of 2.48. On their own k-mesh, these sums have 0.35 states per eV and atom at the Fermi level.", "The resistivity times λ is 37.0 × 10⁻¹⁶ Ω m² in the ab plane and 31.5 along c, with a harmonic mean of 35.0."]}, "run_times": {"this_property": ["r²SCAN single point with band energies, 7 runs (21 atoms, 84 k-points): from 31 s (bands at 38 k-points) to 3.6 min (bands at 552 k-points) on 16 vCPUs (Intel Xeon), summing to 16 min.", "BoltzTraP2, band interpolation and Boltzmann transport, 4 runs (21 atoms, 9 bands): from 2 s (38 irreducible k-points) to 3 s (552 irreducible k-points) on 4 vCPUs (AMD EPYC), summing to 9 s.", "Together these used 4.2 vCPU-hours."]}}